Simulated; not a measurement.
{"material": "amorphous Zn₇₃Al₂₇ oxide", "family": "amorphous oxide semiconductors", "design": {"base": "Zn", "second": "Al", "second_percent": 27, "third": null, "third_percent": 0, "fourth": null, "fourth_percent": 0}, "nominal_atomic_percent": {"Al": 12.65, "O": 53.16, "Zn": 34.19}, "method": "The learned potential PET-MAD-S 1.6 cooled 6 melts of about 98 atoms (starting temperature 3100 to 3600 K) at 68 to 80 K/ps, with its pressure corrected to DFT's, to 45% of their starting temperature, and then to 300 K in a few ps. r²SCAN+rVV10 then relaxed each glass's atoms and volume at 0 K. Springs kept the hot anions from pairing. So fast a quench leaves more disorder than a real glass has, and the composition may really crystallise or unmix. VASP then calculated the cells in r²SCAN+rVV10 at one k-point, without spin. A cell counts as relaxed if no force is over 0.15 eV/Å. A learned potential proposes how the ions follow a strain or a field, and directions in which it slides are pinned. That can leave one cell's modulus a fifth too high. The moduli are Voigt's averages, an upper bound. Neighbours are counted within 1.32 times the cation's usual distance to its three nearest anions, and their means are over the cations. The mean bond length averages each kind of bond's median. The formation energy is from the elements' crystals and molecules, whose runs had their own cutoff and k-meshes, with no correction. The electrons' responses are plain r²SCAN's. ε∞ is from our DFT code, by perturbation theory on a 3×3×3 mesh, with the cells as VASP had relaxed them. The ions' part of κ is VASP's, with Born charges from a finite field at one k-point. The spectrum is VASP's, of independent electrons on a 3×3×3 mesh, with the empty bands raised by HSE06's shift. Tauc's line is fitted where α is 30,000 to 200,000 per cm, and no gap is given where it ends well below the cells' lowest transitions. The index is at 633 nm, from our DFT code's ε∞, with that spectrum's dispersion.", "check_against_measurements": {"summary": "Against measurements on dense films and bulk glasses of oxides and oxynitrides, this method's mean error, and its root-mean-square error in a change, were: density 1% low and 5% (45 cases); Young's modulus 18% low and 21% (29 cases); index 1% high and 3% (34 cases); dielectric constant κ 3% low and 37% (76 cases); Tauc gap 13% low and 23% (31 cases, and 1 with no value). Over amorphous materials of all sorts, they were 1% high and 2% for 50 bond lengths, and 1% high and 13% for 53 coordination numbers. No formation energy or thermal conductivity was compared. Those cases had ε∞ from VASP's finite field at one k-point, so the index and κ with our DFT code's ε∞ haven't been compared with measurements.", "properties": {"density": {"bar": "met", "least_change_taken_as_resolved": "12%"}, "Young's modulus": {"bar": "missed, with an error in a change of 21% (23% among films), against a bar of 11% and 64% for predicting no change", "least_change_taken_as_resolved": "26%"}, "refractive index": {"bar": "missed, with an error in a change of 4.1% among films, against a bar of 3.5% and 19% for predicting no change", "least_change_taken_as_resolved": "7%"}, "dielectric constant κ": {"bar": "missed, with an error in a change of 37% (45% among films), against a bar of 15% and 90% for predicting no change", "least_change_taken_as_resolved": "57%"}, "mean bond length": {"bar": "missed, with an error in a change of 2.7% among films, against a bar of 2% and 22% for predicting no change", "least_change_taken_as_resolved": "4%"}, "mean coordination number": {"bar": "missed, with an error in a change of 13% (15% among films), against a bar of 10% and 69% for predicting no change", "least_change_taken_as_resolved": "17%"}}}, "density_g_per_cm3": {"mean": 4.701, "standard_error": 0.061, "cells": 6}, "youngs_modulus_gpa": {"mean": 91.593, "standard_error": 2.439, "cells": 6}, "refractive_index": {"mean": 1.907, "standard_error": 0.01, "cells": 4}, "static_dielectric_constant": {"mean": 11.117, "standard_error": 0.077, "cells": 4}, "mean_coordination": {"mean": 4.094, "standard_error": 0.036, "cells": 6}, "mean_bond_length_angstrom": {"mean": 1.922, "standard_error": 0.002, "cells": 6}, "formation_energy_ev_per_atom": {"mean": -2.051, "standard_error": 0.009, "cells": 6}, "reuss_lower_bound_on_youngs_modulus_gpa": 80.697, "neighbours": {"Al": {"O": {"number": 4.149, "median_distance_angstrom": 1.771}}, "O": {"Al": {"number": 0.981, "median_distance_angstrom": 1.771}, "Zn": {"number": 2.629, "median_distance_angstrom": 1.978}}, "Zn": {"O": {"number": 4.074, "median_distance_angstrom": 1.978}}}, "notes_on_the_results": {"remarks": ["HSE06's highest filled and lowest empty levels at Γ, which may be a defect's, lie 3.04, 3.13, 3.22, 3.36 eV apart in the cells. It puts the six levels on each side of the gap 1.30 eV further apart, on average, than r²SCAN does.", "No Tauc gap is given, since the fitted line ends below the cells' lowest transitions.", "The cells' own indices are 1.933, 1.883, 1.906, 1.907, and those cells' mean density is 4.653 g/cm³."]}, "run_times": ["melt and quench on the learned potential PET-MAD-S 1.6, 2 runs (96 atoms): 3,038 to 3,319 s each on 16 vCPUs (AMD EPYC).", "r²SCAN response to a field in our DFT code, 4 runs (96 to 105 atoms): 25 to 26 s each on one H100."]}